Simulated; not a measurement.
{"material": "amorphous HfAl₂O₅", "defect": "Fe in place of Al", "method": "These results are calculated by density functional theory, in the hybrid HSE06 unless a key names another functional. The film is modelled by 6 periodic cells, with no surface, which were chosen from 8 for a low energy and a wide gap. First the learned potential PET-MAD-S 1.6 quenched them from the melt at about 70 K/ps, with springs to keep hot anions from pairing. r²SCAN then aged each by keeping whichever of over 100 local disturbances lowered it, and r²SCAN+rVV10 relaxed it to zero stress. Plain r²SCAN then relaxed its atoms once more. Each site is a random Al atom of a cell. The film only relaxes about the defect, and isn't melted or annealed with it, so an impurity that was there during growth may be bonded otherwise. Our plane-wave PAW DFT code relaxed each charge at fixed volume and spin, first in r²SCAN (500 eV) from distorted starts and from the neighbouring charges' structures, and then in HSE06 (450 eV) from the best of those, at the k-point (¼, ¼, ¼), with Γ too for the band edges. Spin–orbit coupling and zero-point motion are left out. Charged cells have Kumagai and Oba's correction, and vertical levels that of Gake et al., both in our own code, with the film's dielectric constants from perturbation theory in r²SCAN, at Γ in one to three of its cells.", "known_error": "In our tests, mostly on vacancies, H and main-group guests in oxides and nitrides, a site's thermodynamic level in HSE06 moved by 0.05 eV in VASP at the same structures (root mean square), by 0.2 in a cell four times as large, and by 0.2 with 60% more starts, which moved a mean of six sites by 0.1. Most hardly moved, and a few by 1 eV or more. Those starts moved HSE06's vertical levels by 0.4 eV, and formation energies in both HSE06 and r²SCAN by 0.2, apart from two sites in Si₃N₄. Where we compared them, HSE06's gaps of such cells lay from about 1.5 eV under measured ones (SiO₂ and AlN) to about 1 over (Nb₂O₅), so whether a level near an edge is in a real film's gap isn't settled.", "check_against_measurements": "In HSE06, eleven vertical levels in amorphous oxides were 0.9 eV from measured absorption, photoemission and detrapping energies (root mean square), which misses our bar of 0.6, though an absorption also has the attraction that these leave out. The error in a change was 1.2 eV, against 2.1 for predicting none. HSE06's thermodynamic levels in two silicate glasses failed against redox potentials in melts: under 80% of pairs were in order, and changes were worse than predicting none. A melt compensates each charge and these cells don't, and the errors follow the defect's charge, by about 1 eV for each unit.", "definitions": "A level is the Fermi level at which two relaxed charges are equal in energy, whatever barrier lies between them. A vertical level keeps the atoms of its first charge, and has no attraction between electron and hole. Each method's edges are its own highest filled and lowest empty levels of the same cell with nothing added. They can be tail states, and they and the film's own traps can lie on the miscoordinated atoms that a fast quench leaves. U is the level at which a charge gains an electron less that at which it loses one. It is given only at sites where every carrier is on or beside the defect, and the spin on the Fe changes in both steps with no bond between anions made or broken, so its mean needn't be the difference of the mean levels. A carrier counts as spread if under about half of it lies in a sphere of 15 atoms' volume. So small a cell can't hold a shallow, hydrogen-like state. A state with no unpaired electron is spin-restricted. Each method has its own state of each charge, which is the lowest that it found, except that one with a spread carrier has to be 0.7 eV lower to count, and one with a carrier trapped elsewhere 0.5 eV. Charges that weren't tried can be lower, as the film itself can trap further carriers. A bond is any contact within 0.45 Å of the covalent radii's sum that no third atom bridges at over 80°. Formation energies have the Fermi level at the method's own valence edge, and exchange atoms with bcc Fe and fcc Al. They leave out what the glass itself gained, where undoing the defect shows a gain. If the Fe held all the change, its formal valence would be the charge plus 3. An atom's spin or share is that in its Voronoi cell.", "charges_tried": ["+1", "0", "−1", "−2"], "site": "5 of 6", "place_angstrom": [9.32, 8.65, 3.55], "bonds_of_the_Al_that_was_there_in_r2scan": "O at 1.71, O at 1.75, O at 1.82, O at 1.82 Å", "the_host_cells_atoms_by_number_of_bonds_in_r2scan": {"Al": {"4": 15, "5": 12, "6": 1}, "Hf": {"5": 1, "6": 10, "7": 3}, "O": {"2": 6, "3": 56, "4": 8}}, "structure_before_relaxing_made_from_the_r2scan_host": {"lattice_angstrom": [[10.618, 0.159, -0.004], [0.159, 11.308, 0.23], [-0.005, 0.229, 10.898]], "positions_angstrom": {"Al1": [0.99, 9.96, 5.15], "Al2": [2.52, 11.26, 3.13], "Al3": [4.6, 9.72, 4.42], "Al4": [9.24, 10.96, 9.61], "Al5": [4.25, 2.27, 3.97], "Al6": [3.45, 5.4, 7.94], "Al7": [0.37, 10.29, 1.71], "Al8": [7.95, 9.86, 1.03], "Al9": [1.33, 5.86, 6.26], "Al10": [2.02, 4.98, 10.68], "Al11": [8.77, 0.58, 6.3], "Al12": [4.76, 6.37, 10.6], "Al13": [8.96, 1.45, 0.62], "Al14": [5.3, 5.09, 2.77], "Al15": [1.32, 0.73, 10.4], "Al16": [6.18, 1.04, 2.01], "Al17": [0.28, 8.64, 10.12], "Al18": [4.34, 3.21, 1.13], "Al19": [1.11, 1.17, 5.49], "Al20": [1.08, 3.37, 8.15], "Al21": [3.36, 9.65, 9.55], "Al22": [10.14, 5.83, 8.77], "Al23": [3.46, 7.29, 4.1], "Al24": [6.49, 0.38, 4.96], "Al25": [2.28, 7.64, 0.85], "Al26": [2.99, 8.5, 6.92], "Al27": [2.62, 1.19, 8.22], "Hf28": [7.99, 7.47, 10.2], "Hf29": [9.93, 8.75, 7.07], "Hf30": [6.82, 5.94, 7.63], "Hf31": [9.13, 1.92, 3.62], "Hf32": [6.51, 9.34, 7.4], "Hf33": [1.32, 2.82, 2.35], "Hf34": [6.52, 7.05, 4.59], "Hf35": [5.72, 0.67, 9.84], "Hf36": [5.57, 2.73, 7.17], "Hf37": [8.48, 2.88, 8.6], "Hf38": [5.12, 9.12, 1.51], "Hf39": [1.18, 5.87, 3.1], "Hf40": [9.1, 4.32, 5.71], "Hf41": [8.8, 5.41, 2.33], "O42": [9.84, 7.03, 2.91], "O43": [-0.4, 8.75, 5.03], "O44": [10.76, 5.18, 5.09], "O45": [4.16, 9.29, 8.01], "O46": [4.97, 4.94, 0.99], "O47": [6.89, 5.74, 3.03], "O48": [3.45, 5.52, 9.72], "O49": [10.42, 11.64, 10.9], "O50": [6.49, 10.65, 1.79], "O51": [8.18, 5.79, 0.59], "O52": [8.33, 10.14, 6.82], "O53": [2.52, 7.51, 2.63], "O54": [5.89, 7.5, 6.52], "O55": [1.64, 2.17, 9.41], "O56": [6.76, 1.24, 6.45], "O57": [10.59, 6.75, 7.27], "O58": [5.05, 4.78, 7.62], "O59": [10.23, 1.65, 1.87], "O60": [4.64, 5.96, 4.13], "O61": [2.31, 4.28, 3.22], "O62": [3.49, 8.68, 5.24], "O63": [6.07, 6.77, 9.51], "O64": [2.81, 6.82, 7.22], "O65": [4.97, 3.37, 2.82], "O66": [10.62, 11.42, 5.97], "O67": [7.7, 8.43, 4.06], "O68": [5.77, 10.23, 5.6], "O69": [8.99, 0.97, 8.14], "O70": [7.84, 5.96, 5.76], "O71": [7.95, 7.96, 8.06], "O72": [8.13, 0.37, 4.42], "O73": [9.1, 2.97, 10.39], "O74": [4.14, 7.57, 0.55], "O75": [10.39, 9.83, 8.73], "O76": [0.83, 8.78, 0.91], "O77": [2.26, -0.05, 4.84], "O78": [2.14, 8.4, 9.92], "O79": [8.38, 5.52, 8.87], "O80": [8.55, 3.84, 3.77], "O81": [9.14, 2.3, 5.74], "O82": [1.06, 10.2, 3.36], "O83": [5.16, 8.28, 3.45], "O84": [6.88, 8.38, 0.8], "O85": [0.81, 4.68, 9.48], "O86": [9.29, 9.92, 2.24], "O87": [1.63, 1.9, 6.98], "O88": [1.64, 6.0, 0.91], "O89": [4.33, 1.43, 8.38], "O90": [7.76, 1.75, 1.97], "O91": [5.18, 1.71, 0.68], "O92": [10.57, 4.48, 2.12], "O93": [4.48, 10.43, 10.74], "O94": [1.75, 0.12, 1.15], "O95": [4.0, 10.35, 2.89], "O96": [7.82, 0.41, 10.65], "O97": [10.08, 7.26, 9.83], "O98": [0.55, 2.11, 4.11], "O99": [2.31, 11.07, 9.36], "O100": [10.04, 3.94, 7.63], "O101": [2.12, 4.47, 7.22], "O102": [8.93, 9.39, 10.57], "O103": [7.35, 3.9, 7.08], "O104": [2.63, 3.32, 0.68], "O105": [5.53, 1.03, 3.66], "O106": [4.38, 2.61, 5.63], "O107": [2.01, 6.57, 4.81], "O108": [2.95, 1.66, 2.95], "O109": [6.58, 10.49, 9.0], "O110": [6.56, 2.34, 9.05], "O111": [1.36, 9.09, 6.71], "Fe112": [9.32, 8.65, 3.55]}}, "gap_in_hse06_ev": 5.74, "gap_in_r2scan_ev": 4.64, "levels": [{"charges": "+1/0", "above_valence_edge_in_hse06_ev": 0.7, "below_conduction_edge_in_hse06_ev": 5.04, "above_valence_edge_in_r2scan_ev": 0.48}, {"charges": "0/−1", "above_valence_edge_in_hse06_ev": 3.6, "below_conduction_edge_in_hse06_ev": 2.14, "above_valence_edge_in_r2scan_ev": 3.05}, {"charges": "−1/−2", "above_valence_edge_in_hse06_ev": 5.11, "below_conduction_edge_in_hse06_ev": 0.63, "above_valence_edge_in_r2scan_ev": 3.93}], "vertical_levels": [{"from_charge": "+1", "to_charge": "0", "above_valence_edge_in_hse06_ev": 2.98, "below_conduction_edge_in_hse06_ev": 2.76}, {"from_charge": "0", "to_charge": "−1", "above_valence_edge_in_hse06_ev": 5.0, "below_conduction_edge_in_hse06_ev": 0.74}, {"from_charge": "−1", "to_charge": "0", "above_valence_edge_in_hse06_ev": 1.76, "below_conduction_edge_in_hse06_ev": 3.98}, {"from_charge": "−2", "to_charge": "−1", "above_valence_edge_in_hse06_ev": 3.01, "below_conduction_edge_in_hse06_ev": 2.73}], "u_by_charge_in_hse06_ev": {"0": 2.9, "−1": 1.51}, "states_in_hse06": [{"charge": "+1", "unpaired_electrons": 4, "carriers": "on or beside the defect", "lowest_of_the_charges_tried_at_fermi_levels": "below 0.70 eV", "formation_energy_in_r2scan_ev": 3.71, "correction_included_in_hse06_ev": 0.23, "bonds_of_the_added_Fe": "O at 1.70, O at 1.77, O at 1.89, O at 1.93, O at 2.04 Å", "atoms_with_most_spin": [{"atom": "Fe112", "spin": 3.44}, {"atom": "O67", "spin": 0.2, "from_the_added_atom_angstrom": 1.7, "bonds": "Fe at 1.70, Hf at 2.00 Å"}, {"atom": "O42", "spin": 0.12, "from_the_added_atom_angstrom": 2.0, "bonds": "Hf at 1.99, Fe at 2.04, Hf at 2.14 Å"}], "other_minima": [{"uncorrected_energy_over_this_in_hse06_ev": 0.05, "unpaired_electrons": 4}, {"uncorrected_energy_over_this_in_hse06_ev": 0.11, "unpaired_electrons": 6, "carriers": "some trapped elsewhere in the film"}], "unpaired_electrons_tried_in_either_method": [0, 2, 4, 6], "starts": {"HSE06": 3, "r²SCAN": 15}, "largest_force_ev_per_angstrom": 0.014, "relaxed_positions_of_atoms_that_moved_over_0.15_angstrom": {"Al1": [0.87, 9.88, 5.22], "Al8": [7.87, 9.89, 0.89], "Hf29": [9.86, 8.66, 7.27], "O43": [-0.55, 8.61, 5.26], "O50": [6.4, 10.73, 1.59], "O67": [7.88, 8.51, 3.96], "O77": [2.02, -0.15, 4.61], "O82": [0.53, 9.73, 3.43], "O83": [5.35, 8.36, 3.42], "O86": [9.15, 10.03, 2.11], "O94": [1.67, -0.02, 1.29], "O97": [10.06, 7.33, 9.67], "Fe112": [9.49, 8.91, 3.59]}}, {"charge": "0", "unpaired_electrons": 5, "carriers": "on or beside the defect", "lowest_of_the_charges_tried_at_fermi_levels": "above 0.70 eV and below 3.60 eV", "formation_energy_in_r2scan_ev": 4.19, "bonds_of_the_added_Fe": "O at 1.78, O at 1.84, O at 1.94, O at 1.94 Å", "atoms_with_most_spin": [{"atom": "Fe112", "spin": 4.21}, {"atom": "O67", "spin": 0.26, "from_the_added_atom_angstrom": 1.8, "bonds": "Fe at 1.78, Hf at 1.92 Å"}, {"atom": "O43", "spin": 0.17, "from_the_added_atom_angstrom": 1.8, "bonds": "Al at 1.84, Fe at 1.84, Hf at 2.04 Å"}, {"atom": "O86", "spin": 0.12, "from_the_added_atom_angstrom": 1.9, "bonds": "Al at 1.78, Al at 1.83, Fe at 1.94 Å"}], "unpaired_electrons_tried_in_either_method": [1, 3, 5], "starts": {"HSE06": 1, "r²SCAN": 15}, "largest_force_ev_per_angstrom": 0.027, "relaxed_positions_of_atoms_that_moved_over_0.15_angstrom": {"O86": [9.25, 10.08, 2.16]}}, {"charge": "−1", "unpaired_electrons": 4, "carriers": "on or beside the defect", "lowest_of_the_charges_tried_at_fermi_levels": "above 3.60 eV and below 5.11 eV", "formation_energy_in_r2scan_ev": 7.24, "correction_included_in_hse06_ev": 0.02, "bonds_of_the_added_Fe": "O at 1.93, O at 1.98, O at 1.99, O at 2.13 Å", "atoms_with_most_spin": [{"atom": "Fe112", "spin": 3.7}], "unpaired_electrons_tried_in_either_method": [0, 2, 4], "starts": {"HSE06": 1, "r²SCAN": 21}, "largest_force_ev_per_angstrom": 0.031, "relaxed_positions_of_atoms_that_moved_over_0.15_angstrom": {"Al8": [7.96, 9.94, 0.89], "Al23": [3.27, 7.21, 4.17], "Hf32": [6.63, 9.28, 7.2], "Hf37": [8.47, 2.99, 8.72], "Hf39": [1.02, 5.89, 3.04], "Hf41": [8.74, 5.28, 2.27], "O42": [9.72, 6.75, 2.97], "O44": [10.76, 5.04, 5.18], "O50": [6.42, 10.79, 1.5], "O52": [8.48, 10.24, 7.08], "O54": [5.79, 7.37, 6.58], "O60": [4.64, 6.15, 4.08], "O62": [3.63, 8.59, 5.18], "O67": [7.58, 8.68, 5.25], "O68": [5.63, 10.42, 5.65], "O69": [9.11, 1.11, 8.17], "O83": [5.67, 8.54, 3.39], "O86": [9.17, 10.25, 2.14], "O96": [7.87, 0.42, 10.5], "O107": [1.81, 6.59, 4.82], "O109": [6.5, 10.46, 8.85], "Fe112": [8.8, 9.59, 3.98]}}, {"charge": "−2", "unpaired_electrons": 3, "carriers": "on or beside the defect", "lowest_of_the_charges_tried_at_fermi_levels": "above 5.11 eV", "formation_energy_in_r2scan_ev": 11.16, "correction_included_in_hse06_ev": 0.14, "bonds_of_the_added_Fe": "O at 1.87, O at 1.89, O at 1.92 Å", "atoms_with_most_spin": [{"atom": "Fe112", "spin": 3.14}, {"atom": "Hf34", "spin": -0.14, "from_the_added_atom_angstrom": 2.7, "bonds": "O at 1.99, O at 2.05, O at 2.12, O at 2.15, O at 2.15, O at 2.20 Å"}], "unpaired_electrons_tried_in_either_method": [1, 3, 5], "starts": {"HSE06": 1, "r²SCAN": 17}, "largest_force_ev_per_angstrom": 0.042, "relaxed_positions_of_atoms_that_moved_over_0.15_angstrom": {"Al1": [0.75, 9.89, 5.11], "Al2": [2.62, 11.36, 2.97], "Al3": [4.75, 9.76, 4.33], "Al4": [9.34, 10.98, 9.47], "Al5": [4.05, 1.97, 4.05], "Al8": [8.02, 9.96, 0.91], "Al13": [9.05, 1.2, 0.69], "Al14": [5.06, 5.0, 2.9], "Al18": [4.08, 3.02, 1.37], "Al19": [1.26, 1.3, 5.37], "Al23": [3.25, 7.3, 4.17], "Hf32": [6.58, 9.26, 7.21], "Hf33": [1.2, 2.99, 2.29], "Hf34": [6.43, 7.0, 4.71], "Hf37": [8.48, 2.89, 8.77], "Hf39": [1.05, 5.99, 2.98], "Hf41": [8.6, 5.45, 2.49], "O43": [-0.53, 8.75, 5.21], "O46": [4.74, 4.85, 1.12], "O47": [6.68, 5.6, 3.14], "O49": [10.48, 11.69, 10.73], "O50": [6.46, 10.77, 1.51], "O52": [8.48, 10.25, 7.1], "O54": [5.74, 7.35, 6.72], "O60": [4.49, 6.1, 4.17], "O61": [2.23, 4.44, 3.18], "O62": [3.63, 8.7, 5.16], "O63": [6.09, 6.65, 9.64], "O65": [4.81, 3.3, 3.03], "O66": [10.76, 11.55, 5.79], "O67": [7.48, 8.59, 5.31], "O68": [5.65, 10.41, 5.68], "O69": [9.14, 1.08, 8.1], "O70": [7.7, 5.84, 5.83], "O73": [9.1, 2.86, 10.55], "O77": [2.73, 0.61, 4.58], "O82": [1.18, 10.32, 3.45], "O83": [5.59, 8.48, 3.4], "O86": [9.29, 10.63, 1.94], "O92": [10.46, 4.61, 2.11], "O94": [1.76, -0.04, 1.05], "O96": [7.85, 0.37, 10.42], "O98": [0.6, 2.26, 4.08], "O104": [2.48, 3.38, 0.64], "O106": [4.5, 2.5, 5.64], "O107": [1.75, 6.72, 4.79], "O108": [3.01, 1.79, 2.5], "O109": [6.44, 10.45, 8.84], "O111": [1.44, 9.2, 6.59], "Fe112": [8.77, 8.17, 4.01]}}]}